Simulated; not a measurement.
{"formula": "TiTeSe4", "space_group": "P2/m", "property": "electric field gradients and quadrupole couplings", "method": {"name": "r²SCAN+rVV10", "program": "dft", "known_error": "In our tests on 74 crystals, 83 quadrupole couplings of various elements lay typically 10% from the measured ones, and within 25% four times in five, though small ones can be far off."}, "notes": ["The gradients are for atoms at rest. Vzz is the tensor's principal value of largest size. A coupling is the size of eQVzz/h, for the isotope's tabulated quadrupole moment Q (Stone, IAEA, INDC(NDS)-0833, 2021). A site's number counts its element's sites in the structure's order.", "Spin–orbit coupling is left out, which can move the gradients at and beside Te. In our tests it moved some heavy elements' by next to nothing, and Bi's in Bi₂Se₃ by over half."], "caution": "The crystal's structure or ground state is in some doubt; see the notes after the results.", "values": {"sites": {"Ti": {"Vzz_1e21_V_per_m2": -1.51, "asymmetry": 0.37, "Vzz_axis": "towards a neighbouring Se", "isotope": "49Ti", "quadrupole_coupling_size_MHz": 9.01, "highest_NQR_line_MHz": 1.9}, "Te": {"Vzz_1e21_V_per_m2": 7.12, "asymmetry": 0.02}, "Se1": {"Vzz_1e21_V_per_m2": -24.4, "asymmetry": 0.24}, "Se2": {"Vzz_1e21_V_per_m2": 23.1, "asymmetry": 0.19}}}, "structure": {"cell": {"a": 6.051, "b": 3.739, "c": 6.671, "beta": 91.21}, "sites": [["Ti", "1a", 0, 0, 0], ["Te", "1f", 0, 0.5, 0.5], ["Se", "2m", 0.2588, 0, 0.3105], ["Se", "2n", 0.246, 0.5, 0.8522]], "relaxed_in": "r²SCAN+rVV10", "starting_structure": "a calculated one from the Alexandria database"}, "ground_state": {"method": "r²SCAN+rVV10", "program": "dft", "energy_above_hull_meV_per_atom": 27, "magnetic_order": "none"}, "notes_on_the_results": {"notes": ["The remaining notes are on the crystal's structure and ground state.", "In r²SCAN+rVV10, a gap as narrow as this crystal's is often half the real one, or less."]}, "run_times": {"this_property": ["r²SCAN+rVV10 single point with electric field gradients (6 atoms, 240 k-points): 17 s on 4 vCPUs (AMD EPYC)."]}}